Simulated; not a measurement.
{"subject": "Diffusion of Ge in place of Rh, with one Rh vacancy, along the Σ5 (310)[001] symmetric tilt boundary of RhAl (CsCl type)", "series": ["Vacancies, alone or with a guest, diffusing along the Σ5 (310)[001] symmetric tilt boundary of RhAl (CsCl type), in which the moving element changes", "Diffusion of Ge in place of Rh, with one Rh vacancy, along grain boundaries of RhAl (CsCl type), in which the boundary changes"], "method": "Plane-wave PAW r²SCAN, at a cutoff of 450 eV, with no spin–orbit coupling, zero-point energy, tunnelling or entropy. The periodic cell has 156 sites and one defect, 8.9 Å from its images. Its size is fixed, as are the atoms at its second boundary, 12.7 Å away. The perfect crystal's cell has 128 sites, and meshes that are about as dense. A learned potential proposed the defect's forms and the hops between them, some of several atoms at once, within about 4.5 Å of the boundary. An optimiser of ours then relaxed on r²SCAN's forces the forms that might be lowest, and the forms and saddles of the lowest routes, aiming at 0.03 eV/Å, on 5 k-points and with a Gaussian smearing of 0.25 eV. Those runs had no spin. It passed by those of the host's hops that the potential, corrected by the case's DFT results, put about 0.3 eV or more under their route's top. Hops in which atoms pass from site to site in a ring round the cell, or that take an antisite about half its width from the rest of the defect, were left out. Each relaxed hop was traced from end to end, in steps that move no atom by more than about 1 Å, so a short one may have no points but its ends and its top. No frequencies were calculated. Each energy is a single point on 27 k-points, with a search for lower electronic states, extrapolated from a smearing of 0.15 eV. There the program solves a few k-points and interpolates to the rest, and the search's trials take a coarser mesh. The other methods are such single points on r²SCAN's deciding structures, on 27 k-points, scaled to their own volume of RhAl: PBEsol (360 eV, lengths × 0.9977) and RPBE (360 eV, lengths × 1.0142). Lengths, charges and moments are r²SCAN's. A route is a chain of hops that carries Ge on without end, at least partly along the named direction, and its migration barrier is its highest point over that defect's lowest form. A guest and its vacancy or extra atom travel together, within about half the cell's width, so routes on which they part are left out. Of the host's atoms only Rh was sent from site to site, so forms and routes with antisites weren't sought, though any that turned up count. They could raise or lower the barrier. Each migration barrier counts from the lowest state in its own cell, so where the boundary binds the mover it can have a higher one than the crystal and still carry more.", "known_errors": "In random cases without a gap, a second search, twice as hard and on another potential, changed the easiest direction's value by 0.03 eV on average (2% of the mean value), and by over 0.1 eV in 4 of 32, and the other direction's by 0.02 eV on average (1% of the mean value), and by over 0.1 eV in 3 of 32. In tests, mostly of metals' grain boundaries, a new search in a cell of about twice the area changed the easiest direction's value by 0.15 eV on average (8% of the mean value), and by over 0.1 eV in 7 of 12, and the other direction's by 0.13 eV on average (6% of the mean value), and by over 0.1 eV in 3 of 11. One ordered boundary or interface at 0 K isn't a real one, which is more disordered and has many routes. ", "lab_check": "Too few measurements could be compared to pass or fail our migration barriers in conducting compounds. The mean error of r²SCAN was 1.56 eV for 3 loosely measured activation energies of guests in films of TiN (205% of their size, with all of ours too high). Such measurements disagree widely, and a film may have open gaps between its grains.", "clean_boundary": {"method": "r²SCAN", "crystal": "CsCl type", "sigma": 5, "disorientation_deg": 36.87, "energy_J_m2": 1.503, "excess_volume_A": 0.47, "work_of_separation_J_m2": 3.5, "roomiest_hole_radius_A": 2.24, "roomiest_hole_radius_in_the_bulk_A": 1.67, "repeat_in_coincidence_cells": 1, "found_by": "A search of 1,000 trials on interatomic potentials, ranked by the learned PET-MAD, varied the grains' slide, the boundary's number of atoms and its repeat, at the crystal's composition. r²SCAN relaxed the lowest candidates, and this is the lowest of those that ended soundly, or the simplest that ties with it."}, "doubts": ["Some of these results are doubtful; see the notes after them."], "in_the_perfect_crystal": [{"defect": "Ge in place of Rh, with one Rh vacancy", "searched": {"PET-MAD": {"starts": 20, "forms": 4, "paths": 13}, "r²SCAN": {"forms": 4, "paths": 2}}, "forms": [{"form": "A", "Ge": {"neighbours_A": {"Al": [2.63, 2.63, 2.63, 2.63, 2.65, 2.65, 2.65, 2.66], "Rh": [2.87, 2.97, 2.97, 2.97, 2.97]}, "next_atom_beyond_those_A": 4.2, "Voronoi_volume_A3": 14.1, "from_the_nearest_Rh_site_A": 0.01, "Bader_charge_e": -1.37}, "emptiest_Rh_site_before_it_was_emptied": {"neighbours_A": {"Al": [2.58, 2.58, 2.58, 2.58, 2.58, 2.58, 2.58, 2.58], "Rh": [2.98, 2.98, 2.98, 2.98, 2.98, 2.98]}, "next_atom_beyond_those_A": 4.21, "Voronoi_volume_A3": 13.2}, "nearest_atom_to_that_site_now_A": 2.48, "Ge_to_that_A": 2.99, "over_the_lowest_form_eV": {"r²SCAN": 0.0}}, {"form": "B", "Ge": {"neighbours_A": {"Al": [2.59, 2.59, 2.59, 2.66, 2.69, 2.7, 2.7, 2.82], "Rh": [2.75, 2.76, 2.76, 3.23, 3.23, 3.24]}, "next_atom_beyond_those_A": 3.97, "Voronoi_volume_A3": 14.0, "from_the_nearest_Rh_site_A": 0.32, "Bader_charge_e": -1.01}, "emptiest_Rh_site_before_it_was_emptied": {"neighbours_A": {"Al": [2.58, 2.58, 2.58, 2.58, 2.58, 2.58, 2.58, 2.58], "Rh": [2.98, 2.98, 2.98, 2.98, 2.98, 2.98]}, "next_atom_beyond_those_A": 4.21, "Voronoi_volume_A3": 13.2}, "nearest_atom_to_that_site_now_A": 2.19, "Ge_to_that_A": 4.84, "over_the_lowest_form_eV": {"r²SCAN": 0.05}}, {"form": "C", "Ge": {"neighbours_A": {"Al": [2.59, 2.59, 2.64, 2.64, 2.64, 2.64, 2.71, 2.71], "Rh": [2.83, 2.84, 2.96, 2.97, 3.15, 3.16]}, "next_atom_beyond_those_A": 4.13, "Voronoi_volume_A3": 13.9, "from_the_nearest_Rh_site_A": 0.17, "Bader_charge_e": -1.05}, "emptiest_Rh_site_before_it_was_emptied": {"neighbours_A": {"Al": [2.58, 2.58, 2.58, 2.58, 2.58, 2.58, 2.58, 2.58], "Rh": [2.98, 2.98, 2.98, 2.98, 2.98, 2.98]}, "next_atom_beyond_those_A": 4.21, "Voronoi_volume_A3": 13.2}, "nearest_atom_to_that_site_now_A": 2.41, "Ge_to_that_A": 4.04, "over_the_lowest_form_eV": {"r²SCAN": 0.11}}], "main_hops": [{"hop": 1, "between_forms": ["A", "A"], "atoms_that_move_A": [["Ge", 2.99]], "Ge_at_the_top": {"neighbours_A": {"Al": [2.36, 2.36, 2.37, 2.37]}, "next_atom_beyond_those_A": 3.33, "Voronoi_volume_A3": 17.4, "Bader_charge_e": -1.32}, "top_over_its_two_ends_eV": {"r²SCAN": [2.01, 2.01]}, "top_over_the_lowest_form_eV": {"r²SCAN": 2.01}}, {"hop": 2, "between_forms": ["A", "C"], "atoms_that_move_A": [["Rh", 3.02]], "Rh_at_the_top": {"neighbours_A": {"Al": [2.31, 2.31, 2.34, 2.34]}, "next_atom_beyond_those_A": 3.3, "Voronoi_volume_A3": 16.9, "Bader_charge_e": -1.75}, "top_over_its_two_ends_eV": {"r²SCAN": [3.48, 3.38]}, "top_over_the_lowest_form_eV": {"r²SCAN": 3.48}}], "lowest_route_in_any_direction": {"hops_in_a_repeat": 5, "repeat_A": 2.98, "highest_hop": 2, "migration_barrier_eV": {"r²SCAN": 3.48, "PBEsol": 3.39, "RPBE": 3.03}}}], "at_the_boundary": [{"defect": "Ge in place of Rh, with one Rh vacancy", "searched": {"PET-MAD": {"starts": 91, "forms": 130, "paths": 317}, "r²SCAN": {"forms": 38, "paths": 29, "further_tops_looked_at": 2}}, "forms": [{"form": "A", "Ge": {"height_A": 0.0, "neighbours_A": {"Rh": [2.57, 2.58, 2.61], "Al": [2.61, 2.61, 2.67]}, "next_atom_beyond_those_A": 3.21, "Voronoi_volume_A3": 18.3, "from_the_nearest_Rh_site_A": 1.61}, "emptiest_Rh_site_before_it_was_emptied": {"height_A": 1.29, "neighbours_A": {"Al": [2.47, 2.47, 2.51, 2.51, 2.69, 2.69], "Rh": [2.59, 2.89, 2.92, 2.98, 2.98]}, "next_atom_beyond_those_A": 3.3, "Voronoi_volume_A3": 14.3}, "nearest_atom_to_that_site_now_A": 1.61, "Ge_to_that_A": 1.61, "over_the_lowest_form_eV": {"r²SCAN": 0.0}}, {"form": "B", "Ge": {"height_A": 0.42, "neighbours_A": {"Al": [2.32, 2.72, 2.79, 2.9], "Rh": [2.37, 2.37, 2.72, 2.72]}, "next_atom_beyond_those_A": 3.57, "Voronoi_volume_A3": 16.5, "from_the_nearest_Rh_site_A": 1.87}, "emptiest_Rh_site_before_it_was_emptied": {"height_A": 1.29, "neighbours_A": {"Al": [2.47, 2.47, 2.51, 2.51, 2.69, 2.69], "Rh": [2.59, 2.89, 2.92, 2.98, 2.98]}, "next_atom_beyond_those_A": 3.3, "Voronoi_volume_A3": 14.3}, "nearest_atom_to_that_site_now_A": 1.87, "Ge_to_that_A": 1.87, "over_the_lowest_form_eV": {"r²SCAN": 0.03}}, {"form": "C", "Ge": {"height_A": 1.18, "neighbours_A": {"Rh": [2.38, 2.72, 2.75, 2.92], "Al": [2.62, 2.64, 2.69, 2.72, 2.73, 2.8]}, "next_atom_beyond_those_A": 3.33, "Voronoi_volume_A3": 15.3, "from_the_nearest_Rh_site_A": 0.17}, "emptiest_Rh_site_before_it_was_emptied": {"height_A": 1.29, "neighbours_A": {"Al": [2.47, 2.47, 2.51, 2.51, 2.69, 2.69], "Rh": [2.59, 2.89, 2.92, 2.98, 2.98]}, "next_atom_beyond_those_A": 3.3, "Voronoi_volume_A3": 14.3}, "nearest_atom_to_that_site_now_A": 2.36, "Ge_to_that_A": 3.09, "over_the_lowest_form_eV": {"r²SCAN": 0.11}}, {"form": "D", "Ge": {"height_A": 0.24, "neighbours_A": {"Rh": [2.3, 2.36, 2.47, 2.49, 2.73], "Al": [2.39, 2.59, 2.9]}, "next_atom_beyond_those_A": 3.29, "Voronoi_volume_A3": 14.4, "from_the_nearest_Rh_site_A": 1.86}, "emptiest_Rh_site_before_it_was_emptied": {"height_A": 1.29, "neighbours_A": {"Al": [2.47, 2.47, 2.51, 2.51, 2.69, 2.69], "Rh": [2.59, 2.89, 2.92, 2.98, 2.98]}, "next_atom_beyond_those_A": 3.3, "Voronoi_volume_A3": 14.3}, "nearest_atom_to_that_site_now_A": 2.39, "Ge_to_that_A": 4.56, "over_the_lowest_form_eV": {"r²SCAN": 0.63}}, {"form": "E", "Ge": {"height_A": 3.24, "neighbours_A": {"Al": [2.55, 2.56, 2.62, 2.64, 2.7, 2.72, 2.74, 2.76], "Rh": [2.64, 2.79, 2.91, 2.98]}, "next_atom_beyond_those_A": 3.37, "Voronoi_volume_A3": 13.9, "from_the_nearest_Rh_site_A": 0.25}, "emptiest_Rh_site_before_it_was_emptied": {"height_A": 2.08, "neighbours_A": {"Al": [2.53, 2.53, 2.57, 2.57, 2.61, 2.61, 2.73, 2.73], "Rh": [2.89, 2.98, 2.98, 3.02, 3.04]}, "next_atom_beyond_those_A": 4.15, "Voronoi_volume_A3": 13.9}, "nearest_atom_to_that_site_now_A": 2.44, "Ge_to_that_A": 4.39, "over_the_lowest_form_eV": {"r²SCAN": 2.3}}, {"form": "F", "Ge": {"height_A": 1.55, "neighbours_A": {"Rh": [2.36, 2.6, 2.64, 2.65], "Al": [2.41, 2.7, 2.7, 2.88, 3.03, 3.04]}, "next_atom_beyond_those_A": 3.76, "Voronoi_volume_A3": 16.9, "from_the_nearest_Rh_site_A": 2.23}, "antisites": ["Ge on Al, 2.5 Å from the empty site"], "atoms_between_sites": ["Al"], "element_of_the_empty_site": "Rh", "emptiest_Rh_site_before_it_was_emptied": {"height_A": 2.08, "neighbours_A": {"Al": [2.53, 2.53, 2.57, 2.57, 2.61, 2.61, 2.73, 2.73], "Rh": [2.89, 2.98, 2.98, 3.02, 3.04]}, "next_atom_beyond_those_A": 4.15, "Voronoi_volume_A3": 13.9}, "nearest_atom_to_that_site_now_A": 2.5, "Ge_to_that_A": 2.64, "host_atoms_well_off_their_sites": 1, "over_the_lowest_form_eV": {"r²SCAN": 3.18}}], "main_hops": [{"hop": 1, "between_forms": ["D", "A"], "atoms_that_move_A": [["Rh", 2.75], ["Ge", 2.04]], "Ge_at_the_top": {"height_A": 0.15, "neighbours_A": {"Rh": [2.51, 2.6, 2.66, 2.66], "Al": [2.64, 2.71, 2.76]}, "next_atom_beyond_those_A": 3.21, "Voronoi_volume_A3": 17.3}, "top_over_its_two_ends_eV": {"r²SCAN": [0.73, 1.36]}, "top_over_the_lowest_form_eV": {"r²SCAN": 1.36}}, {"hop": 2, "between_forms": ["one that isn't listed", "one that isn't listed"], "atoms_that_move_A": [["Ge", 3.88]], "Ge_at_the_top": {"height_A": 0.66, "neighbours_A": {"Rh": [2.31], "Al": [2.32, 2.46]}, "next_atom_beyond_those_A": 2.73, "Voronoi_volume_A3": 17.6}, "top_over_the_lowest_form_eV": {"r²SCAN": 3.76}}, {"hop": 3, "between_forms": ["one that isn't listed", "one that isn't listed"], "atoms_that_move_A": [["Al", 2.64], ["Rh", 2.53]], "Al_at_the_top": {"height_A": 1.15, "neighbours_A": {"Rh": [2.39, 2.72, 2.74], "Al": [2.5, 2.71, 2.78, 3.01, 3.03], "Ge": [2.87]}, "next_atom_beyond_those_A": 3.2, "Voronoi_volume_A3": 17.0}, "top_over_the_lowest_form_eV": {"r²SCAN": 3.77}}, {"hop": 4, "between_forms": ["F", "E"], "atoms_that_move_A": [["Ge", 2.41], ["Al", 2.15]], "Ge_at_the_top": {"height_A": 2.79, "neighbours_A": {"Al": [2.56, 2.63, 2.66, 2.7, 2.74, 2.8, 2.81, 2.93], "Rh": [2.61, 2.84, 3.09, 3.18, 3.2]}, "next_atom_beyond_those_A": 3.41, "Voronoi_volume_A3": 15.1}, "top_over_its_two_ends_eV": {"r²SCAN": [0.66, 1.54]}, "top_over_the_lowest_form_eV": {"r²SCAN": 3.84}}], "lowest_route_along_[001]": {"hops_in_a_repeat": 7, "repeat_A": {"[001]": 2.98, "[1-30]": 0.0}, "highest_hop": 1, "migration_barrier_eV": {"r²SCAN": 1.36, "PBEsol": 1.35, "RPBE": 1.17}}, "lowest_route_along_[1-30]": {"hops_in_a_repeat": 27, "repeat_A": {"[001]": 0.0, "[1-30]": 9.42}, "highest_hop": 4, "migration_barrier_eV": {"r²SCAN": 3.84, "PBEsol": 3.83, "RPBE": 3.49}}}], "result": {"in the perfect crystal": {"migration_barrier_eV": {"r²SCAN": 3.48, "PBEsol": 3.39, "RPBE": 3.03}}, "along [001]": {"migration_barrier_eV": {"r²SCAN": 1.36, "PBEsol": 1.35, "RPBE": 1.17}}, "along [1-30]": {"migration_barrier_eV": {"r²SCAN": 3.84, "PBEsol": 3.83, "RPBE": 3.49}}, "segregation_energy_eV_negative_if_bound": {"r²SCAN": -2.49, "PBEsol": -2.47, "RPBE": -2.27}, "easiest_top_over_the_lowest_state_in_the_perfect_crystal_eV": {"r²SCAN": -1.13, "PBEsol": -1.12, "RPBE": -1.1}, "easiest_direction_less_the_perfect_crystal_eV": {"r²SCAN": -2.13, "PBEsol": -2.04, "RPBE": -1.86}, "agreement": "The methods agree on the sign. In r²SCAN, PBEsol and RPBE the migration barrier is lower along the boundary. They span 0.27 eV, or 13% of the largest.", "with_the_segregation_energy_counted": {"about": "That difference plus the segregation energy is the change in the activation energy of the flux that this defect carries, while it's dilute and in equilibrium with the perfect crystal. A strongly bound one soon fills its sites, and then gains less. Another defect may carry more.", "easiest_direction_less_the_perfect_crystal_eV": {"r²SCAN": -4.61, "PBEsol": -4.51, "RPBE": -4.13}, "agreement": "The methods agree on the sign. In r²SCAN, PBEsol and RPBE that flux has a lower activation energy along the boundary. They span 0.48 eV, or 10% of the largest."}, "log10_rates": {"about": "The common logarithm of (kT/h) exp(−E/kT), per second, with that migration barrier as E. The prefactor is assumed, and entropies and correlation are left out, so it may be off by a few powers of ten. It's for a defect that is already there.", "at_100_C": {"easiest direction": {"r²SCAN": -5.5, "PBEsol": -5.3, "RPBE": -2.9, "spread": 2.6}, "perfect crystal": {"r²SCAN": -34.1, "PBEsol": -32.9, "RPBE": -28.0, "spread": 6.1}}, "at_400_C": {"easiest direction": {"r²SCAN": 3.0, "PBEsol": 3.0, "RPBE": 4.4, "spread": 1.4}, "perfect crystal": {"r²SCAN": -12.9, "PBEsol": -12.2, "RPBE": -9.5, "spread": 3.4}}}}, "structures": {"of": "Ge in place of Rh, with one Rh vacancy, at the boundary, relaxed in r²SCAN", "cell_A": [[8.9356, 0.0, 0.0], [0.0, 9.419, 0.0], [0.0, 0.0, 25.4271]], "boundary_at_z_A": 12.71, "symbols": "Al Al Al Al Al Al Al Al Al Al Al Al Al Al Al Rh Rh Rh Rh Rh Rh Rh Rh Rh Al Al Al Al Al Al Al Al Al Al Al Al Al Al Al Al Al Al Al Al Al Al Al Al Al Al Al Al Al Al Al Al Al Al Al Al Al Al Al Al Al Al Al Al Al Al Al Al Al Al Al Al Al Al Al Al Al Al Al Al Al Al Al Rh Rh Rh Rh Rh Rh Rh Rh Rh Rh Rh Rh Rh Rh Rh Rh Rh Rh Rh Rh Rh Rh Rh Rh Rh Rh Rh Rh Rh Rh Rh Rh Rh Rh Rh Rh Rh Rh Rh Rh Rh Rh Rh Rh Rh Rh Rh Rh Rh Rh Rh Rh Rh Rh Rh Rh Rh Rh Rh Rh Rh Rh Rh Rh Rh Rh Rh Ge", "lowest_form_A": [[1.49, 8.92, 0.0], [1.49, 6.07, 1.3], [1.49, 3.24, 1.94], [1.49, 3.24, 23.49], [1.49, 6.07, 24.12], [4.47, 8.92, 0.0], [4.47, 6.07, 1.3], [4.47, 3.24, 1.94], [4.47, 3.24, 23.49], [4.47, 6.07, 24.12], [7.45, 8.92, 0.0], [7.45, 6.07, 1.3], [7.45, 3.24, 1.94], [7.45, 3.24, 23.49], [7.45, 6.07, 24.12], [0.0, 4.36, 0.0], [0.0, 1.32, 1.29], [0.0, 1.32, 24.13], [2.98, 4.36, 0.0], [2.98, 1.32, 1.29], [2.98, 1.32, 24.13], [5.96, 4.36, 0.0], [5.96, 1.32, 1.29], [5.96, 1.32, 24.13], [1.49, 0.45, 3.06], [1.49, 7.06, 3.97], [1.49, 4.2, 4.95], [1.49, 1.41, 5.88], [1.49, 8.0, 6.85], [1.49, 5.21, 7.76], [1.49, 2.35, 8.75], [1.44, 8.95, 9.76], [1.47, 6.22, 10.79], [1.5, 3.35, 11.41], [1.42, 0.45, 12.72], [1.5, 3.36, 14.02], [1.47, 6.22, 14.64], [1.44, 8.95, 15.67], [1.49, 2.35, 16.68], [1.49, 5.22, 17.66], [1.49, 8.0, 18.58], [1.49, 1.42, 19.55], [1.49, 4.2, 20.48], [1.49, 7.06, 21.46], [1.49, 0.45, 22.37], [4.47, 0.45, 3.06], [4.47, 7.06, 3.97], [4.47, 4.2, 4.95], [4.47, 1.41, 5.89], [4.46, 8.0, 6.84], [4.46, 5.22, 7.76], [4.46, 2.34, 8.74], [4.47, 8.98, 9.64], [4.47, 6.17, 10.76], [4.46, 3.35, 11.41], [4.49, 0.5, 12.72], [4.47, 3.35, 14.02], [4.47, 6.17, 14.67], [4.47, 8.98, 15.78], [4.46, 2.35, 16.69], [4.46, 5.22, 17.66], [4.46, 8.0, 18.58], [4.47, 1.41, 19.54], [4.47, 4.2, 20.48], [4.47, 7.06, 21.46], [4.47, 0.45, 22.37], [7.45, 0.45, 3.06], [7.45, 7.06, 3.97], [7.44, 4.2, 4.95], [7.45, 1.42, 5.88], [7.45, 8.0, 6.84], [7.45, 5.21, 7.76], [7.45, 2.35, 8.74], [7.51, 8.97, 9.71], [7.42, 6.13, 10.64], [7.43, 3.35, 11.4], [7.42, 0.67, 12.71], [7.43, 3.36, 14.03], [7.42, 6.13, 14.79], [7.51, 8.97, 15.72], [7.45, 2.36, 16.69], [7.45, 5.21, 17.67], [7.45, 8.0, 18.58], [7.45, 1.42, 19.55], [7.44, 4.2, 20.48], [7.45, 7.06, 21.46], [7.44, 0.45, 22.37], [0.0, 7.96, 2.08], [0.0, 5.1, 3.05], [0.0, 2.35, 4.03], [0.0, 8.94, 4.96], [0.0, 6.11, 5.85], [0.0, 3.3, 6.86], [0.0, 0.48, 7.78], [0.01, 7.08, 8.73], [0.01, 4.33, 9.66], [-0.0, 1.46, 10.65], [-0.02, 5.03, 12.71], [0.0, 1.46, 14.78], [0.01, 4.34, 15.77], [0.01, 7.09, 16.7], [0.0, 0.48, 17.65], [0.0, 3.3, 18.57], [0.0, 6.11, 19.58], [0.0, 8.94, 20.46], [0.0, 2.35, 21.4], [0.0, 5.1, 22.38], [-0.0, 7.96, 23.35], [2.98, 7.96, 2.08], [2.98, 5.11, 3.06], [2.98, 2.35, 4.03], [2.98, 8.94, 4.96], [2.98, 6.12, 5.86], [2.98, 3.3, 6.86], [2.97, 0.48, 7.77], [2.97, 7.07, 8.71], [2.98, 4.3, 9.65], [2.97, 1.44, 10.66], [3.01, 8.09, 11.43], [2.97, 5.11, 12.72], [3.01, 8.09, 14.0], [2.98, 1.44, 14.77], [2.98, 4.31, 15.78], [2.97, 7.07, 16.72], [2.97, 0.48, 17.66], [2.98, 3.3, 18.57], [2.98, 6.12, 19.56], [2.98, 8.94, 20.47], [2.98, 2.35, 21.4], [2.98, 5.11, 22.37], [2.98, 7.96, 23.35], [5.96, 7.96, 2.08], [5.96, 5.11, 3.06], [5.96, 2.35, 4.03], [5.96, 8.94, 4.96], [5.96, 6.12, 5.87], [5.96, 3.3, 6.85], [5.96, 0.48, 7.77], [5.96, 7.07, 8.7], [5.94, 4.29, 9.63], [5.96, 1.44, 10.64], [6.01, 8.06, 11.41], [5.95, 5.06, 12.72], [6.01, 8.06, 14.02], [5.96, 1.44, 14.8], [5.95, 4.3, 15.8], [5.96, 7.08, 16.73], [5.96, 0.48, 17.66], [5.96, 3.3, 18.58], [5.96, 6.12, 19.56], [5.96, 8.94, 20.47], [5.96, 2.35, 21.4], [5.96, 5.11, 22.37], [5.96, 7.96, 23.35], [-0.77, 7.53, 12.72]], "top_of_the_easiest_route_A": [[1.49, 8.92, 0.0], [1.49, 6.07, 1.3], [1.49, 3.24, 1.94], [1.49, 3.24, 23.49], [1.49, 6.07, 24.12], [4.47, 8.92, 0.0], [4.47, 6.07, 1.3], [4.47, 3.24, 1.94], [4.47, 3.24, 23.49], [4.47, 6.07, 24.12], [7.45, 8.92, 0.0], [7.45, 6.07, 1.3], [7.45, 3.24, 1.94], [7.45, 3.24, 23.49], [7.45, 6.07, 24.12], [0.0, 4.36, 0.0], [0.0, 1.32, 1.29], [0.0, 1.32, 24.13], [2.98, 4.36, 0.0], [2.98, 1.32, 1.29], [2.98, 1.32, 24.13], [5.96, 4.36, 0.0], [5.96, 1.32, 1.29], [5.96, 1.32, 24.13], [1.5, 0.46, 3.06], [1.51, 7.08, 3.97], [1.51, 4.23, 4.94], [1.52, 1.44, 5.88], [1.53, 8.04, 6.85], [1.53, 5.26, 7.76], [1.54, 2.41, 8.73], [1.52, 8.99, 9.77], [1.54, 6.28, 10.82], [1.53, 3.42, 11.39], [1.44, 0.78, 12.57], [1.45, 3.3, 14.01], [1.4, 5.99, 14.8], [1.41, 8.96, 15.83], [1.45, 2.31, 16.68], [1.45, 5.17, 17.68], [1.46, 7.96, 18.59], [1.46, 1.39, 19.55], [1.46, 4.18, 20.48], [1.47, 7.04, 21.46], [1.48, 0.44, 22.37], [4.48, 0.46, 3.06], [4.49, 7.08, 3.97], [4.49, 4.23, 4.95], [4.5, 1.44, 5.88], [4.5, 8.04, 6.85], [4.51, 5.26, 7.76], [4.5, 2.4, 8.72], [4.55, 9.02, 9.65], [4.54, 6.21, 10.79], [4.51, 3.4, 11.4], [4.47, 0.51, 12.7], [4.42, 3.3, 14.01], [4.38, 6.19, 14.63], [4.38, 8.91, 15.69], [4.41, 2.29, 16.68], [4.42, 5.18, 17.66], [4.42, 7.96, 18.58], [4.44, 1.39, 19.55], [4.44, 4.18, 20.48], [4.45, 7.04, 21.46], [4.46, 0.44, 22.37], [7.46, 0.46, 3.06], [7.47, 7.08, 3.97], [7.47, 4.23, 4.95], [7.48, 1.44, 5.88], [7.5, 8.04, 6.85], [7.49, 5.26, 7.76], [7.48, 2.42, 8.72], [7.58, 9.02, 9.69], [7.5, 6.19, 10.68], [7.47, 3.41, 11.39], [7.38, 0.74, 12.66], [7.38, 3.31, 14.02], [7.35, 6.07, 14.8], [7.43, 8.92, 15.74], [7.39, 2.3, 16.68], [7.4, 5.17, 17.68], [7.4, 7.96, 18.59], [7.41, 1.39, 19.55], [7.42, 4.18, 20.48], [7.43, 7.04, 21.46], [7.43, 0.44, 22.37], [0.01, 7.97, 2.08], [0.01, 5.11, 3.05], [0.02, 2.37, 4.02], [0.03, 8.96, 4.96], [0.03, 6.14, 5.86], [0.04, 3.34, 6.85], [0.05, 0.52, 7.77], [0.07, 7.13, 8.74], [0.05, 4.39, 9.65], [0.04, 1.53, 10.59], [-0.02, 5.04, 12.74], [-0.06, 1.38, 14.76], [-0.06, 4.25, 15.8], [-0.05, 7.04, 16.72], [-0.05, 0.44, 17.67], [-0.04, 3.26, 18.58], [-0.03, 6.08, 19.58], [-0.03, 8.91, 20.47], [-0.02, 2.33, 21.4], [-0.01, 5.09, 22.38], [-0.01, 7.96, 23.35], [2.99, 7.97, 2.08], [2.99, 5.12, 3.06], [3.0, 2.37, 4.02], [3.0, 8.96, 4.96], [3.01, 6.15, 5.87], [3.01, 3.34, 6.84], [3.02, 0.51, 7.77], [3.03, 7.11, 8.72], [3.02, 4.36, 9.65], [3.03, 1.5, 10.62], [3.15, 8.13, 11.45], [2.97, 5.1, 12.75], [1.73, 8.03, 13.65], [2.91, 1.35, 14.75], [2.94, 4.24, 15.78], [2.93, 7.04, 16.66], [2.94, 0.44, 17.65], [2.94, 3.27, 18.57], [2.94, 6.09, 19.56], [2.95, 8.91, 20.46], [2.96, 2.33, 21.4], [2.97, 5.09, 22.37], [2.97, 7.96, 23.34], [5.97, 7.97, 2.08], [5.97, 5.12, 3.06], [5.98, 2.37, 4.02], [5.98, 8.96, 4.96], [5.99, 6.15, 5.87], [5.99, 3.34, 6.84], [6.01, 0.52, 7.76], [6.02, 7.12, 8.71], [5.99, 4.36, 9.64], [6.0, 1.51, 10.6], [6.15, 8.13, 11.43], [5.94, 5.06, 12.76], [5.98, 8.02, 14.01], [5.9, 1.38, 14.77], [5.89, 4.24, 15.8], [5.9, 7.04, 16.72], [5.91, 0.44, 17.66], [5.92, 3.27, 18.58], [5.92, 6.09, 19.56], [5.93, 8.91, 20.47], [5.94, 2.33, 21.4], [5.94, 5.1, 22.36], [5.95, 7.96, 23.35], [-0.6, 7.57, 12.86]]}, "notes_on_the_results": {"doubts": ["For Ge in place of Rh, with one Rh vacancy, at the boundary: its route along [1-30] passes a form with an atom on another element's site, and such routes weren't sought systematically."]}, "run_times": ["search for forms and paths on the learned potential PET-MAD, 2 runs (155 atoms): 42 to 2,891 s each on 16 vCPUs (AMD EPYC 9755, Intel Xeon 6975P-C).", "r²SCAN relaxations of forms, paths and saddles in the DFT code, 21 runs (155 atoms): 17 to 137 s each on one H100.", "force constants on the learned potential PET-MAD, from which DFT's optimiser starts, 18 runs (155 atoms): 50 to 489 s each on 8 vCPUs (AMD EPYC 9755).", "search for forms and paths on the learned potential PET-MAD, 12 runs (127 to 155 atoms): 1 to 364 s each on 8 vCPUs (AMD EPYC 9755).", "r²SCAN single point, with a search for lower electronic states, in the DFT code, 15 runs (127 to 155 atoms): 30 to 40 s each on one H100.", "PBEsol stresses of the perfect crystal, for its lattice, in the DFT code (2 atoms): 10 s on 16 vCPUs (AMD EPYC).", "PBEsol single point, with a search for lower electronic states, in the DFT code, 7 runs (127 to 155 atoms): 18 to 39 s each on one H100.", "RPBE stresses of the perfect crystal, for its lattice, in the DFT code (2 atoms): 8 s on 16 vCPUs (AMD EPYC).", "RPBE single point, with a search for lower electronic states, in the DFT code, 7 runs (127 to 155 atoms): 18 to 31 s each on one H100.", "r²SCAN single point, with a search for lower electronic states, in the DFT code (156 atoms): 38 s on one H200.", "PBEsol single point, with a search for lower electronic states, in the DFT code (156 atoms): 18 s on one H200.", "RPBE single point, with a search for lower electronic states, in the DFT code (156 atoms): 21 s on one H200.", "r²SCAN relaxations of forms, paths and saddles in the DFT code, 5 runs (127 atoms): 341 to 796 s each on 8 vCPUs (AMD EPYC 9755).", "r²SCAN single point, with a search for lower electronic states, in the DFT code (128 atoms): 207 s on 16 vCPUs (AMD EPYC).", "PBEsol single point, with a search for lower electronic states, in the DFT code (128 atoms): 87 s on 16 vCPUs (AMD EPYC).", "RPBE single point, with a search for lower electronic states, in the DFT code (128 atoms): 80 s on 16 vCPUs (AMD EPYC)."]}